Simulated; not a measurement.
{"formula": "Zr6Mn2Pt", "space_group": "Immm", "property": "magnetic ground state among collinear orders", "method": {"name": "r²SCAN", "program": "dft", "known_error": "On metals of V to Ni other than oxides and halides in our tests, it told rightly whether a magnet has a net moment or is an antiferromagnet in 82 of 96, made strong magnets' net moments 14% too large on average, and gave moments to 13 of 22 that have no magnetic order. Its competing phases and elements may have used any of our builds. Put on one zero, their energies agreed within 0.13 meV per atom in nine of ten, but about one magnetic run in fifty ended in another state."}, "notes": ["The moments are spins alone, and a site's is that within a sphere whose radius is about 0.4 of its atom's shortest bond.", "A label such as Zr1 counts that element's sites, in the structure's order.", "The values with spin–orbit coupling rest on a further run, with no atom moved and the spins started along c. All the others leave it out.", "Moments that are too large can reverse the polarisation's sign, as they do in iron.", "In our tests r²SCAN made most magnetic metals' net moments too large, a few by over half. A weak moment can be several times too large, and even a large one may not be real."], "caution": "Some of these results are doubtful; see the notes after them.", "values": {"magnetic_order": "ferromagnetic", "kind_of_order_is_decided_in_this_method": true, "net_moment_μB_per_formula_unit": 2.38, "magnetisation_T": 0.15, "site_moments_μB": {"Zr1": -0.23, "Zr2": -0.25, "Zr3": -0.32, "Mn1": 2.77, "Mn2": 2.71, "Pt2": -0.06}, "spin_polarisation_at_fermi_level_percent": -11, "with_spin_orbit": {"sizes_of_spin_moments_μB": {"Zr": 0.27, "Mn": 2.73}, "net_spin_moment_μB_per_formula_unit": 2.37}, "without_it_on_the_same_k_points": {"sizes_of_spin_moments_μB": {"Zr": 0.27, "Mn": 2.74}, "net_spin_moment_μB_per_formula_unit": 2.36}, "list_of_orders": [{"order": "parallel spins", "energy_meV_per_magnetic_atom": 0}, {"order": "spins opposed in none of the Mn2–Mn2 pairs at 2.53 Å, none of the Mn1–Mn1 pairs at 2.59 Å, all of the Mn1–Mn2 pairs at 5.56 Å and none of the Mn1–Mn1 pairs at 6.12 Å", "energy_meV_per_magnetic_atom": 15.2}, {"order": "spins opposed in none of the Mn2–Mn2 pairs at 2.53 Å, none of the Mn1–Mn1 pairs at 2.59 Å, half of the Mn1–Mn2 pairs at 5.56 Å and none of the Mn1–Mn1 pairs at 6.12 Å", "energy_meV_per_magnetic_atom": 15.8}, {"order": "spins opposed in all of the Mn2–Mn2 pairs at 2.53 Å, none of the Mn1–Mn1 pairs at 2.59 Å, half of the Mn1–Mn2 pairs at 5.56 Å and none of the Mn1–Mn1 pairs at 6.12 Å", "energy_meV_per_magnetic_atom": 88}]}, "structure": {"cell": {"a": 8.932, "b": 8.708, "c": 9.268}, "sites": [["Zr", "8l", 0, 0.3048, 0.2422], ["Zr", "8m", 0.2115, 0, 0.1715], ["Zr", "8n", 0.2893, 0.3168, 0], ["Mn", "4g", 0, 0.1488, 0], ["Mn", "4i", 0, 0, 0.3633], ["Pt", "2b", 0, 0.5, 0.5], ["Pt", "2d", 0.5, 0, 0.5]], "relaxed_in": "r²SCAN", "starting_structure": "a calculated one from the Alexandria database"}, "ground_state": {"method": "r²SCAN", "program": "dft", "energy_above_hull_meV_per_atom": 112}, "notes_on_the_results": {"notes": ["By their coarse meshes of k-points, the list's energies can be several meV off.", "The polarisation is averaged over about 0.1 eV, and is negative since it favours the minority spin.", "The opposed moments on Zr are too small to count in the order's name, and over 0.5 μB they would make it ferrimagnetic.", "This is the lowest state found from 21 collinear starts. The list's distances and energies, per Mn, are from rougher runs with fewer k-points, on the structure relaxed from parallel spins. With the two compared states relaxed and with the full k-points, the best other state lies 11.7 meV per Mn higher. The list leaves out further states, from +19.8 up."]}}